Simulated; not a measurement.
{"formula": "La2CuFeO6", "space_group": "R-3", "property": "band gap and magnetic moments under pressure", "method": {"name": "r²SCAN+U (U = 2.5 eV on Fe), from cells of slightly less and more volume with the shape and atoms relaxed, at 0 K", "program": "dft", "known_error": "In our tests of r²SCAN on nine mostly stiff crystals without moments, the gap's dE/d ln V was on average 1.0 eV from the measured one and its dE/dP 7 meV per GPa, though a soft crystal's error per GPa can be many times that, and those tests say nothing of a magnet's slopes."}, "notes": ["The remaining notes are on the crystal's structure and ground state.", "r²SCAN+U can choose the wrong magnetic order, or give one to a crystal that really has none."], "caution": "Some of these results are doubtful; see the notes after them.", "values": {"gap_slope_with_pressure_meV_per_GPa": 1.6, "gap_slope_with_log_volume_eV": -0.29, "least_direct_gap_slope_with_log_volume_eV": -0.98, "log_moment_slope_with_log_volume": 0.2, "hydrostatic_bulk_modulus_GPa": 177}, "structure": {"cell": {"a": 5.543, "c": 13.299}, "sites": [["La", "6c", 0, 0, 0.2495], ["Cu", "3a", 0, 0, 0], ["Fe", "3b", 0, 0, 0.5], ["O", "18f", 0.0015, 0.4397, 0.2499]], "relaxed_in": "r²SCAN+U (U = 2.5 eV on Fe)", "starting_structure": "a calculated one, made by putting other elements into a structure from the Materials Project or the Crystallography Open Database and relaxing it with the learned potential PET-OMat"}, "ground_state": {"method": "r²SCAN+U", "program": "dft", "energy_above_hull_meV_per_atom": 0, "band_gap_eV": 0.64, "magnetic_order": "ferrimagnetic"}, "notes_on_the_results": {"notes": ["With 2% less and more volume (steps of 0.02 in ln V), and the shape and atoms relaxed, in the same magnetic order, the pressure changes by +3.70 and −3.37 GPa, which is a bulk modulus of 177 GPa. Each 1% of volume changes a by 0.33% and c by 0.35%.", "The r²SCAN+U gap changes by +4 meV when squeezed and by −8 meV when stretched, so dE/d ln V is −0.29 eV and dE/dP is 1.6 meV per GPa. The two sides differ, so that slope is rough.", "The least direct gap changes by +18 meV when squeezed and by −21 meV when stretched, so its dE/d ln V is −0.98 eV and its dE/dP is 5.5 meV per GPa.", "The integral of the spin density's size, which is 0.57 μB per atom, changes by −0.42% when squeezed and by +0.39% when stretched, so d ln m/d ln V is 0.20. The net moment doesn't change.", "Its elastic constants didn't settle whether the structure is mechanically stable, and these results are for it with its symmetry kept.", "A slope of under 1 eV in the volume is within the method's error, so even its sign is unsure.", "The remaining notes are on the crystal's structure and ground state.", "The crystal has moments on Cu, which has no U, and in our tests on such compounds the gap in r²SCAN+U was typically a third of HSE06's."]}, "run_times": {"this_property": ["r²SCAN+U relaxation in a fixed cell, 5 runs (10 atoms, 7×7×7 k-mesh, spin-polarised): from 10 s (1 step) to 19 s (4 steps) on 16 vCPUs (AMD EPYC), summing to 78 s.", "r²SCAN+U single point with band energies, 3 runs (10 atoms, 7×7×7 k-mesh, bands at 49 k-points, spin-polarised): 11 to 13 s each on 16 vCPUs (AMD EPYC), summing to 35 s.", "Together these used 30 vCPU-minutes."]}}